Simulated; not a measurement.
{"formula": "Ba2MgZn2", "space_group": "C2/c", "property": "electric field gradients and quadrupole couplings", "method": {"name": "r²SCAN", "program": "dft", "known_error": "In our tests on 74 crystals, 83 quadrupole couplings of various elements lay typically 10% from the measured ones, and within 25% four times in five, though small ones can be far off."}, "notes": ["The gradients are for atoms at rest. Vzz is the tensor's principal value of largest size. A coupling is the size of eQVzz/h, for the isotope's tabulated quadrupole moment Q (Stone, IAEA, INDC(NDS)-0833, 2021)."], "caution": "Some of these results are doubtful; see the notes after them.", "values": {"sites": {"Ba": {"Vzz_1e21_V_per_m2": 6.68, "asymmetry": 0.38, "isotope": "137Ba", "quadrupole_coupling_size_MHz": 38.1, "highest_NQR_line_MHz": 19.5}, "Mg": {"Vzz_1e21_V_per_m2": 0.45, "asymmetry": 0.81, "isotope": "25Mg", "quadrupole_coupling_size_MHz": 2.17, "highest_NQR_line_MHz": 0.593}, "Zn": {"Vzz_1e21_V_per_m2": 2.81, "asymmetry": 0.45, "Vzz_axis": "at 89° to its shortest bond (to Zn)", "isotope": "67Zn", "quadrupole_coupling_size_MHz": 8.29, "highest_NQR_line_MHz": 2.4}}}, "structure": {"cell": {"a": 11.152, "b": 6.505, "c": 9.271, "beta": 104.22}, "sites": [["Ba", "8f", 0.1436, 0.1617, 0.1413], ["Mg", "4e", 0, 0.6269, 0.25], ["Zn", "8f", 0.1501, 0.3487, 0.4993]], "relaxed_in": "r²SCAN", "starting_structure": "a calculated one from the Alexandria database"}, "ground_state": {"method": "r²SCAN", "program": "dft", "energy_above_hull_meV_per_atom": 36, "magnetic_order": "none"}, "notes_on_the_results": {"notes": ["At Ba and Mg, a coarser mesh of k-points may change the gradient by up to a quarter, or by 0.04 × 10²¹ V/m² where it is small.", "Where the asymmetry is near 1, Vzz's sign and axis say little."]}, "run_times": {"this_property": ["r²SCAN single point with electric field gradients, 2 runs (10 atoms): 25 s (588 k-points) and 44 s (1,280 k-points) on 16 vCPUs (AMD EPYC)."]}}